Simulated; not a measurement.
{"material": "amorphous Si₅₈H₄₂ at 1.818 g/cm³", "family": "covalent amorphous films", "design": {"base": "Si", "second": "H", "second_percent": 42, "third": null, "third_percent": 0, "fourth": null, "fourth_percent": 0, "packing": 87}, "nominal_atomic_percent": {"H": 42.0, "Si": 58.0}, "method": "Learned potentials (NEPs) cooled 6 melts of about 143 atoms (starting temperature 2000 to 2400 K) at 4.7 to 310 K/ps, at the design's density. Of several coolings of each, the amorphous one of lowest energy was annealed by the learned potential PET-MAD. The amorphous ones were 6 from NEP89. r²SCAN+rVV10 then relaxed each glass's atoms at 0 K. Springs hindered gas molecules from forming while it was hot, and where there is Si they also hinder any O from bonding to C or H. The density is an input. So fast a quench leaves far more dangling bonds than a real film has, and the composition may really crystallise or unmix. VASP then calculated the cells in r²SCAN+rVV10 at one k-point, without spin. A cell counts as relaxed if no force is over 0.15 eV/Å. A learned potential proposes how the ions follow a strain or a field, and directions in which it slides are pinned. That can leave one cell's modulus a fifth too high. The moduli are Voigt's averages, an upper bound. Neighbours are counted within 0.4 Å of the sum of their covalent radii but not across four-membered rings, and their means are over the atoms other than hydrogen. The mean bond length averages each kind of bond's median, and leaves out bonds to hydrogen. The formation energy is from the elements' crystals and molecules, whose runs had their own cutoff and k-meshes, with no correction. The electrons' responses are plain r²SCAN's. The spectrum is of independent electrons on a finer mesh, with the empty bands raised by HSE06's shift. The index is at 633 nm, from ε∞ in a finite field, with that spectrum's dispersion. A defect's absorption can pull a cell's index below √ε∞.", "check_against_measurements": {"summary": "Against measurements on deposited films, at their measured densities, this method's mean error, and its root-mean-square error in a change, were: Young's modulus 15% high and 31% (9 cases, and 4 with no value); index 31% high and 76% (10 cases, and 7 with no value); dielectric constant κ 4% low and 23% (13 cases, and 1 with no value). Over amorphous materials of all sorts, they were 1% high and 2% for 50 bond lengths, and 1% high and 13% for 53 coordination numbers. The index did no better than predicting no change. No formation energy or thermal conductivity was compared.", "properties": {"Young's modulus": {"bar": "missed, with an error in a change of 31%, against a bar of 22% and 143% for predicting no change", "least_change_taken_as_resolved": "37%"}, "dielectric constant κ": {"bar": "missed, with an error in a change of 23%, against a bar of 15% and 40% for predicting no change", "least_change_taken_as_resolved": "27%"}, "mean bond length": {"bar": "missed, with an error in a change of 2.7% among films, against a bar of 2% and 22% for predicting no change", "least_change_taken_as_resolved": "4%"}, "mean coordination number": {"bar": "missed, with an error in a change of 13% (15% among films), against a bar of 10% and 69% for predicting no change", "least_change_taken_as_resolved": "17%"}}, "failed": {"refractive index": "an error in a change of 76%, against a bar of 3.5% and 18% for predicting no change"}}, "density_g_per_cm3": {"mean": 1.818, "standard_error": 0.0, "cells": 6}, "youngs_modulus_gpa": {"mean": 50.577, "standard_error": 1.535, "cells": 6}, "refractive_index": {"mean": 3.011, "standard_error": 0.034, "cells": 4}, "static_dielectric_constant": {"mean": 9.43, "standard_error": 0.539, "cells": 4}, "mean_coordination": {"mean": 3.99, "standard_error": 0.002, "cells": 6}, "mean_bond_length_angstrom": {"mean": 2.344, "standard_error": 0.004, "cells": 6}, "formation_energy_ev_per_atom": {"mean": 0.172, "standard_error": 0.003, "cells": 6}, "pressure_gpa": {"mean": 1.041, "standard_error": 0.367, "cells": 6}, "reuss_lower_bound_on_youngs_modulus_gpa": 48.021, "neighbours": {"H": {"Si": {"number": 1.014, "median_distance_angstrom": 1.49}}, "Si": {"H": {"number": 0.734, "median_distance_angstrom": 1.49}, "Si": {"number": 3.256, "median_distance_angstrom": 2.344}}}, "notes_on_the_results": {"remarks": ["HSE06's highest filled and lowest empty levels at Γ, which may be a defect's, lie 2.26, 0.70, 1.61, 0.73 eV apart in the cells. It puts the six levels on each side of the gap 0.44 eV further apart, on average, than r²SCAN does.", "The cells' own indices are 3.102, 3.006, 3.004, 2.936.", "These cells' mean spectrum absorbs at the index's wavelength (α is about 30,000 cm⁻¹), so that figure is the real part."]}, "run_times": ["melt and quenches on learned NEPs in LAMMPS, and an anneal on PET-MAD-S 1.6, 6 runs (142 to 143 atoms): 5,023 to 6,261 s each on 4 vCPUs (AMD EPYC).", "r²SCAN+rVV10 relaxation in VASP, 6 runs (142 to 143 atoms): 324 to 742 s each on 16 vCPUs (AMD EPYC, Intel Xeon).", "r²SCAN response to a field in VASP, 4 runs (143 atoms): 467 to 2,133 s each on 16 vCPUs (AMD EPYC, Intel Xeon).", "r²SCAN+rVV10 force constants in VASP, 4 runs (143 atoms): 679 to 1,738 s each on 16 vCPUs (AMD EPYC).", "r²SCAN+rVV10 elastic constants in VASP, 6 runs (142 to 143 atoms): 483 to 1,481 s each on 16 vCPUs (AMD EPYC, Intel Xeon).", "HSE06 levels in VASP, 4 runs (143 atoms): 92 to 120 s each on 16 vCPUs (AMD EPYC).", "r²SCAN optical spectrum in VASP, 4 runs (143 atoms): 398 to 593 s each on 16 vCPUs (AMD EPYC)."]}